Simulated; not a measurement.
{"formula": "Sc8RuIr2", "space_group": "C2/m", "property": "Mössbauer parameters", "of": {"nucleus": "193Ir"}, "method": {"name": "r²SCAN", "program": "dft", "known_error": "These runs use's own PAW data, which differ from the ground state's."}, "notes": ["Spin–orbit coupling is left out, which can move the gradients at and beside Ir. In our tests it moved some heavy elements' by next to nothing, and Bi's in Bi₂Se₃ by over half.", "Where the asymmetry is near 1, the signs and Vzz's axis say little."], "values": {"sites": {"Ir": {"isomer_shift_mm_per_s": 2.13, "quadrupole_splitting_mm_per_s": -3.91, "Vzz_1e21_V_per_m2": -22.9, "asymmetry": 0.83, "Vzz_axis": "along b"}}}, "structure": {"cell": {"a": 15.87, "b": 4.61, "c": 6.404, "beta": 108.51}, "sites": [["Sc", "4i", 0.0992, 0, 0.4524], ["Sc", "4i", 0.1653, 0, 0.956], ["Sc", "4i", 0.3012, 0, 0.7028], ["Sc", "4i", 0.4716, 0, 0.2087], ["Ru", "2a", 0, 0, 0], ["Ir", "4i", 0.3177, 0, 0.3094]], "relaxed_in": "r²SCAN", "starting_structure": "a calculated one from the Alexandria database"}, "ground_state": {"method": "r²SCAN", "program": "dft", "energy_above_hull_meV_per_atom": 41, "magnetic_order": "none"}, "notes_on_the_results": {"notes": ["The parameters are for atoms at rest. Velocities are for the γ ray of 73 keV. The splitting has the sign of eQVzz, for the ground level's tabulated quadrupole moment Q of +751 mb (Stone, IAEA, INDC(NDS)-0833, 2021).", "By Löwdin's projections in the DFT code, Ir's d orbitals hold 8.12 electrons, and dxy + dx²−y² − (dxz + dyz)/2 − dz² is +0.05, with z along the axis of Vzz. These counts move charge from anions to cations, so they compare only between sites with like neighbours, and to about 0.03 electron. A positive imbalance makes Vzz more positive, but uneven p orbitals, which aren't counted, often outweigh it.", "The isomer shift is against Ir metal, from the density at the nucleus by a straight line that is fitted to the measured shifts of 7 sites. So few sites make the known error itself unsure, and five of them are complex ions, which we calculated in salts of our own choice."]}, "run_times": {"this_property": ["r²SCAN single point with electric field gradients (11 atoms, 972 k-points): 2.1 min on 4 vCPUs (Intel Xeon).", "r²SCAN single point with electric field gradients on a coarser k-mesh as a check (11 atoms, 432 k-points): 74 s on 4 vCPUs (Intel Xeon).", "r²SCAN single point (11 atoms, 432 k-points): 19 s on 16 vCPUs (AMD EPYC).", "Together these used 18 vCPU-minutes."]}}